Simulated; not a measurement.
{"formula": "Mg6Pd5Sb", "space_group": "Immm", "property": "orbital make-up of the electronic states", "method": {"name": "r²SCAN, with Löwdin's projections of the states", "program": "our DFT code", "known_error": "In our tests on 61 crystals, our DFT code and VASP agreed within 0.05 eV on a centre and 1 point on a share nine times in ten, but another choice of orbitals often changes a share by 10 to 60% of itself, and typically moves a centre by 0.1 eV, or by 0.3 for an early metal's d and 0.7 for a metal's p."}, "notes": ["Our DFT code projects the states on free atoms' orbitals, made orthogonal by Löwdin's method, and our own script averages over energy, so counts and shares are approximate.", "A shell's centre is the mean energy of the middle 80% of its filled states, over all its element's atoms, and its marks are the means around their 10% and 90% points. Its count includes its share of the bonds, so a formally empty shell has one too.", "Energies are from the Fermi level, and states are counted down to −12 eV, or −17 for Sb 5s and Sb 5p. A shell may have gaps between its marks, so its centre is a mean and needn't be a level. Weight in a distant band can pull a mark far out, and the centre too.", "Densities of states are of both spins, and are converged to about 5%, except beside narrow peaks and in dips. Those at the Fermi level are averaged over about 0.1 eV, so beside a steep edge they take in its tail.", "These states are calculated without spin–orbit coupling, which would split Sb 5p."], "caution": "Some of these results are doubtful; see the notes after them.", "values": {"filled_shells": {"Pd 4d": {"electrons_per_atom": 9.7, "centre_eV": -3.09, "lower_mark_eV": -4.3, "upper_mark_eV": -2.0}, "Sb 5s": {"electrons_per_atom": 1.8, "centre_eV": -9.81, "lower_mark_eV": -11.0, "upper_mark_eV": -2.9}, "Sb 5p": {"electrons_per_atom": 4.4, "centre_eV": -3.65, "lower_mark_eV": -6.0, "upper_mark_eV": -0.8}}, "states_at_the_fermi_level_per_eV_per_atom": 0.29, "mean_states_per_eV_per_atom_in_ranges_from_the_fermi_level": {"−1.5 to 0 eV": 0.34, "−0.3 to 0 eV": 0.3, "0 to 0.3 eV": 0.3, "0 to 1.5 eV": 0.27}, "shares_at_the_fermi_level_percent": {"Pd 4d": 20, "Sb 5p": 10, "Sb 5s": 1, "the rest": 68}, "states_at_the_fermi_level_per_eV_per_atom_of_its_element": {"Pd 4d": 0.14, "Sb 5s": 0.045, "Sb 5p": 0.34}}, "structure": {"cell": {"a": 4.415, "b": 6.837, "c": 13.38}, "sites": [["Mg", "4g", 0, 0.2213, 0], ["Mg", "8l", 0, 0.2652, 0.3267], ["Pd", "2b", 0, 0.5, 0.5], ["Pd", "4i", 0, 0, 0.169], ["Pd", "4j", 0.5, 0, 0.3374], ["Sb", "2c", 0.5, 0.5, 0]], "relaxed_in": "r²SCAN", "starting_structure": "a calculated one from the Alexandria database"}, "ground_state": {"method": "r²SCAN", "program": "our DFT code", "energy_above_hull_meV_per_atom": 66, "magnetic_order": "none"}, "notes_on_the_results": {"notes": ["Within 1.5 eV of the Fermi level the density of states, per eV and atom and averaged over about 0.1 eV, is highest (0.39) at −0.60 eV. Within 1.5 eV of the Fermi level it is lowest (0.23) at +0.45 eV.", "The rest of the states lies in shells that aren't named, such as most elements' outer s, or in no orbital, as between the atoms. At the Fermi level it is so large that the named shells are a poor description. Most metals' empty p shells aren't projected on, so their neighbours' counts and shares take in part of that weight."]}, "run_times": {"this_property": ["Our DFT code, r²SCAN single point with density of states (12 atoms, 9×9×9 k-mesh, 16×16×16 k-mesh for the density of states): 50 s on 16 vCPUs (AMD EPYC)."]}}